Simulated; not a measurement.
{"formula": "MgCdTe2", "space_group": "Pmc2_1", "property": "spontaneous polarisation and its reversal", "method": {"name": "r²SCAN+rVV10, by the Berry phase along a path from a relaxed non-polar structure, at 0 K", "program": "The DFT code, with our own scripts for that structure, the path, the branch and the barrier", "known_error": "In our tests on 22 ferroelectric phases, the polarisation at 0 K was typically 28% from the one measured at finite temperature and usually too high, by half or more in all five with barriers under 5 meV per atom. At worst it was 6.6 times the measured one in SrBi₂Ta₂O₉ and 3.5 times in Sn₂P₂S₆, or 1.9 and 2.3 times other published values, which we took up only after seeing those misses. No measurement tests the barrier or the field."}, "notes": ["The polarisation is the change from the reference, a non-polar structure halfway to the reversed crystal, on the one branch that the Berry phase follows over 7 points of a path from there to the crystal, which are interpolated and not relaxed. It is the charge that this route carries, and one that moves other atoms, or turns whole molecules, can give another size or the opposite sign.", "The reference was relaxed with its symmetry held, and is given with its own axes, origin and order of sites.", "The shifts of the crystal's sites run from the reference to the crystal, and are measured from the mean of the Te atoms.", "The reference is the top of the path. Another route could be easier.", "The ideal field comes from the path's steepest slope of the energy against the polarisation, with the whole crystal turning over at once. Real crystals switch at far lower fields, by moving the walls between domains, if they don't break down first.", "The search went on to far references, which take a large shear, or a shift of over 1.2 Å for some atom or 0.56 Å as a root mean square.", "Of two far references that were found, DFT was given only the one that a learned potential, PET-OMat, chose after relaxing each itself. No value here is the potential's.", "Spin–orbit coupling, which the path leaves out, may narrow the gap along it, and if it closes the gap the polarisation doesn't hold.", "Beside a near reference, a far one is taken for the top of the polar well only where a firm path with a low barrier leads to it.", "The remaining notes are on the crystal's structure and ground state.", "The gap in r²SCAN+rVV10 is typically 20 to 30% too narrow, by our tests.", "With spin–orbit coupling a gap in r²SCAN+rVV10 is usually too narrow, so it needn't be nearer the real one than the gap without."], "values": {"spontaneous_polarisation_μC_per_cm2": 43.9, "switching_barrier_upper_bound_meV_per_atom": 119, "polar_well_depth_upper_bound_meV_per_atom": 119, "ideal_switching_field_upper_bound_MV_per_cm": 29.3, "its_components_along_the_axes_μC_per_cm2": {"c": -43.9}, "quanta_between_branches_μC_per_cm2": {"c": 44.2}, "shifts_along_the_polarisation_Å": {"Mg": 0.94, "Cd": 0.95, "Te1": -0.03, "Te2": 0.03}, "reference_band_gap_eV": 0.4, "reference_energy_above_the_crystal_meV_per_atom": 119, "reference_structure": {"space_group": "Pmma", "cell": {"a": 6.367, "b": 4.869, "c": 8.393}, "sites": [["Mg", "2e", 0.25, 0, 0.1686], ["Cd", "2f", 0.25, 0.5, 0.665], ["Te", "2e", 0.25, 0, 0.8356], ["Te", "2f", 0.25, 0.5, 0.3299]]}}, "structure": {"cell": {"a": 4.588, "b": 7.908, "c": 7.498}, "sites": [["Mg", "2a", 0, 0.1665, 0], ["Cd", "2b", 0.5, 0.3332, 0.4986], ["Te", "2a", 0, 0.1639, 0.6283], ["Te", "2b", 0.5, 0.3293, 0.1211]], "relaxed_in": "r²SCAN+rVV10", "starting_structure": "a calculated one from the Alexandria database"}, "ground_state": {"method": "r²SCAN+rVV10", "program": "dft", "energy_above_hull_meV_per_atom": 4, "magnetic_order": "none"}, "notes_on_the_results": {"notes": ["The path has a gap at every point that was calculated.", "A far one, in space group P4/mmm, lies 85.9 meV per atom above the crystal. It gives no polarisation, since it has no gap, or one under 0.15 eV, in r²SCAN+rVV10 (whose gaps are usually too narrow)."]}, "run_times": {"this_property": ["r²SCAN+rVV10 relaxation, 2 runs (8 atoms, 45 k-points): 17 s (8 steps) and 20 s (11 steps) on 4 vCPUs (AMD EPYC).", "r²SCAN+rVV10 relaxation, 2 runs (8 atoms, 4 steps): 7 s (72 k-points) and 8 s (180 k-points) on 16 vCPUs (AMD EPYC).", "r²SCAN+rVV10 single point, 2 runs (8 atoms): 12 s (392 k-points) and 13 s (160 k-points) on 4 vCPUs (AMD EPYC).", "r²SCAN+rVV10 single point with band energies (8 atoms, 90 k-points, bands at 120 k-points): 12 s on 16 vCPUs (AMD EPYC).", "r²SCAN+rVV10 single point with band energies (8 atoms, 90 k-points, bands at 14 k-points): 12 s on 4 vCPUs (AMD EPYC).", "r²SCAN+rVV10 single point with Berry-phase polarisation, 7 runs (8 atoms, 240 k-points): 71 to 94 s each on 4 vCPUs (AMD EPYC), summing to 9.8 min.", "The learned potential PET-OMat, screening of polarisation-switching paths (8 atoms, 2 paths): 12 s on 4 vCPUs (AMD EPYC).", "Together these used 52 vCPU-minutes."]}}